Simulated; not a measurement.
{"formula": "C6H3Cl2OTl", "space_group": "P2_1/c", "property": "point defect", "of": {"defect": "H vacancy", "site": ["H", "4e", 0.1439, 0.6797, 0.5725]}, "method": {"name": "HSE06 supercell at one k-point, with the atoms held where r²SCAN+rVV10 left them after a search in PBEsol, and corrected for its size", "program": "VASP 6.6.1, with our DFT code for the band gap and the permittivities, and pydefect 0.10.1 for the correction"}, "notes": ["In such a compound of Tl, HSE06's gap may be too wide as well as too narrow, and the levels' depths err with it.", "The remaining notes are on the crystal's structure and ground state.", "The gap in r²SCAN+rVV10 is typically 20 to 30% too narrow, by our tests.", "With spin–orbit coupling a gap in r²SCAN+rVV10 is usually too narrow, so it needn't be nearer the real one than the gap without."], "values": {"host_band_gap_eV": 3.78, "stable_charges": [0, -1], "transition_levels": [{"charges": "0/-1", "above_valence_band_eV": 1.53, "below_conduction_band_eV": 2.25}]}, "structure": {"cell": {"a": 3.808, "b": 19.86, "c": 9.657, "beta": 94.3}, "sites": [["Tl", "4e", 0.24, 0.0747, 0.0988], ["H", "4e", 0.1439, 0.6797, 0.5725], ["H", "4e", 0.2098, 0.1124, 0.4858], ["H", "4e", 0.4064, 0.2311, 0.5197], ["C", "4e", 0.2848, 0.6643, 0.6691], ["C", "4e", 0.3582, 0.7107, 0.7741], ["C", "4e", 0.3549, 0.1275, 0.5816], ["C", "4e", 0.3863, 0.5963, 0.6866], ["C", "4e", 0.4293, 0.0803, 0.6851], ["C", "4e", 0.4622, 0.194, 0.6004], ["O", "4e", 0.3197, 0.5519, 0.5871], ["Cl", "4e", 0.2097, 0.7068, 0.2471], ["Cl", "4e", 0.282, 0.5021, 0.1583]], "relaxed_in": "r²SCAN+rVV10", "starting_structure": "a measured one from the Crystallography Open Database"}, "ground_state": {"method": "r²SCAN+rVV10", "program": "our DFT code", "energy_above_hull_meV_per_atom": 339, "magnetic_order": "none"}, "notes_on_the_results": {"notes": ["Charges from +3 to −1 were calculated, in a supercell of 156 atoms whose images lie 10.6 Å apart. There, at one mean-value k-point, away from Γ, VASP relaxed ten defect structures with PBEsol, and then, with r²SCAN+rVV10, the best at each charge that the defect held. A relaxation stops, often at its first step in the second functional, once it is predicted to gain under 4 meV more in the first or 8 meV in the second, and that gain is counted. One that runs out of steps may have up to 50 meV left. The size correction (after Kumagai and Oba) uses a static permittivity taken as 4.3 to 5.6 by axis. In our DFT code's perturbation theory with r²SCAN a polar vibration is too near zero in frequency to fix the permittivity, and that vibration is taken as real and very soft. Of three sites it is on the one that is lowest at a charge of +1, by 0.26 and 0.42 eV in PBEsol. Its other charges were started only there, and on another site its levels may differ.", "VASP then ran HSE06 on three of the defect's structures and on the perfect cell, with the atoms held. Those are the states that were stable in r²SCAN or might become so, and the hybrid hasn't tested any other charge. The valence-band top is the perfect cell's highest level, moved by r²SCAN's step from its k-point to the true top, and the gap of 3.8 eV is HSE06's by our DFT code. These values leave out spin–orbit coupling, which narrows the ground state's gap by 0.20 eV.", "As the Fermi level rises through the gap, the defect's charge goes from 0 to −1. (0/−1) lies 1.53 eV above the valence-band top and 2.25 eV below the conduction-band bottom. No positive state was found to be stable in the gap (though the crossing (+1/0) lies only 0.12 eV inside the valence band).", "Counting from the valence-band top, the study from r²SCAN+rVV10's energies, in the same gap, has (0/−1) at 1.51 eV.", "At a charge of 0, with one unpaired electron and 73% of the atoms' spin on one C, its nearest C (at first 1.08 Å away) moves by under 0.05 Å on average. At a charge of −1, its nearest C (at first 1.08 Å away) moves about 0.1 Å inwards."], "on_the_method": {"known_error": "This sort of defect wasn't checked systematically, but donors' levels deeper than 0.1 eV were 0.3 eV from measured ones on average, and anion vacancies' 0.5 eV."}}, "run_times": {"this_property": ["Our DFT code, r²SCAN single point, 2 runs (52 atoms): 10 s (16 k-points) and 22 s (54 k-points) on 16 vCPUs (AMD EPYC).", "Our DFT code, r²SCAN single point with band energies, 4 runs (52 atoms): from 15 s (28 k-points, bands at 4 k-points) to 24 s (16 k-points, bands at 48 k-points) on 16 vCPUs (AMD EPYC), summing to 81 s.", "Our DFT code, HSE06 single point with band energies (52 atoms, 10 k-points, bands at 5 k-points): 3.8 min on 32 vCPUs (AMD EPYC).", "Our DFT code, r²SCAN DFPT Γ-point phonons, permittivity and Born charges with their ground state (52 atoms, 16 k-points, further k-points of its own for the field's response): 4.2 min on 16 vCPUs (AMD EPYC).", "pydefect, finite-size charge corrections, 11 runs: 2 to 5 s each on 4 vCPUs, summing to 30 s.", "Its runs, timed or not, include those on the perfect crystal, and the semilocal search for the defect's structures."]}}